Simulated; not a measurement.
{"series": "surface segregation, as the face changes (dopant: Pb; crystal: Ge; cover: none)", "what_changes": "the face", "about": "These values are gathered from the members' own records, and the series may have further members that aren't given here. A pair of members is compared in the methods that have both. The methods disagree on it if two put it in opposite orders, each by more than any stated margin, and it's otherwise too close to tell if one is within that margin. Signs are counted likewise. A percentage is null where the mean size is within the margin. Agreement between methods doesn't show that they're right.", "quantities": [{"quantity": "the segregation energy from a deep layer to the lowest site in the outermost layer of the atoms that it replaces, with any cover left in place, in eV", "methods_and_checks": ["Plane-wave PAW DFT on slabs in the DFT code, with no zero-point terms. The structures were relaxed with r²SCAN+rVV10, and any other method is a single point on those. This sort of step missed our check against measurements. Against 6 measured segregation enthalpies on Si(001) and Ge(001), r²SCAN+rVV10 was off by 0.29 eV on average (53% of their mean size), and too low in 4. On the same structures the error was 0.30 eV (53%) in HSE06-D3(BJ), 0.26 eV (47%) in rev-vdW-DF2, 0.28 eV (51%) in RPBE. Of 9 differences over 0.3 eV between those cases, r²SCAN+rVV10 had the right sign in 8, and was off by 0.39 eV (72%) on average. The references are all one laboratory's, from growth that may not have reached equilibrium, and no compound was checked. RPBE has no dispersion term, so can put a state that dispersion binds, as it does a large adsorbed molecule, far too high. The methods' agreement is therefore also counted without it. "], "members": [{"member": "(001)-2×1, in a cell of four dimers", "note": "Its own record lists a doubt.", "r²SCAN+rVV10": -1.22, "HSE06-D3(BJ)": -1.15, "rev-vdW-DF2": -1.17, "RPBE": -1.24}, {"member": "(111)-2×2 with adatoms", "r²SCAN+rVV10": -1.36, "HSE06-D3(BJ)": -1.25, "rev-vdW-DF2": -1.3, "RPBE": -1.39}], "agreement": {"margin": 0.03, "all methods but RPBE": {"on_each_member's_sign": {"agree": 2, "disagree": 0}, "on_each_pair's_order": {"agree": 1, "disagree": 0}}, "all methods": {"on_each_member's_sign": {"agree": 2, "disagree": 0}, "on_each_pair's_order": {"agree": 1, "disagree": 0}}, "HSE06-D3(BJ) against r²SCAN+rVV10": {"on_each_member's_sign": {"agree": 2, "disagree": 0}, "on_each_pair's_order": {"agree": 1, "disagree": 0}, "mean_difference": 0.09, "mean_absolute_difference_as_percent_of_the_mean_size": 7.0, "mean_absolute_difference_in_changes_between_members_as_percent_of_their_mean_size": 28.6}, "rev-vdW-DF2 against r²SCAN+rVV10": {"on_each_member's_sign": {"agree": 2, "disagree": 0}, "on_each_pair's_order": {"agree": 1, "disagree": 0}, "mean_difference": 0.055, "mean_absolute_difference_as_percent_of_the_mean_size": 4.3, "mean_absolute_difference_in_changes_between_members_as_percent_of_their_mean_size": 7.1}, "RPBE against r²SCAN+rVV10": {"on_each_member's_sign": {"agree": 2, "disagree": 0}, "on_each_pair's_order": {"agree": 1, "disagree": 0}, "mean_difference": -0.025, "mean_absolute_difference_as_percent_of_the_mean_size": 1.9, "mean_absolute_difference_in_changes_between_members_as_percent_of_their_mean_size": 7.1}}}, {"quantity": "the segregation energy from a deep layer to the lowest site in the second outermost layer of the atoms that it replaces, with any cover left in place, in eV", "methods_and_checks": ["Plane-wave PAW DFT on slabs in the DFT code, with no zero-point terms. The structures were relaxed with r²SCAN+rVV10, and any other method is a single point on those. This sort of step missed our check against measurements. Against 6 measured segregation enthalpies on Si(001) and Ge(001), r²SCAN+rVV10 was off by 0.29 eV on average (53% of their mean size), and too low in 4. On the same structures the error was 0.30 eV (53%) in HSE06-D3(BJ), 0.26 eV (47%) in rev-vdW-DF2, 0.28 eV (51%) in RPBE. Of 9 differences over 0.3 eV between those cases, r²SCAN+rVV10 had the right sign in 8, and was off by 0.39 eV (72%) on average. The references are all one laboratory's, from growth that may not have reached equilibrium, and no compound was checked. RPBE has no dispersion term, so can put a state that dispersion binds, as it does a large adsorbed molecule, far too high. The methods' agreement is therefore also counted without it. "], "members": [{"member": "(001)-2×1, in a cell of four dimers", "note": "Its own record lists a doubt.", "r²SCAN+rVV10": -0.46, "HSE06-D3(BJ)": -0.35, "rev-vdW-DF2": -0.51, "RPBE": -0.51}, {"member": "(111)-2×2 with adatoms", "r²SCAN+rVV10": -0.88, "HSE06-D3(BJ)": -0.82, "rev-vdW-DF2": -0.84, "RPBE": -0.89}], "agreement": {"margin": 0.03, "all methods but RPBE": {"on_each_member's_sign": {"agree": 2, "disagree": 0}, "on_each_pair's_order": {"agree": 1, "disagree": 0}}, "all methods": {"on_each_member's_sign": {"agree": 2, "disagree": 0}, "on_each_pair's_order": {"agree": 1, "disagree": 0}}, "HSE06-D3(BJ) against r²SCAN+rVV10": {"on_each_member's_sign": {"agree": 2, "disagree": 0}, "on_each_pair's_order": {"agree": 1, "disagree": 0}, "mean_difference": 0.085, "mean_absolute_difference_as_percent_of_the_mean_size": 12.7, "mean_absolute_difference_in_changes_between_members_as_percent_of_their_mean_size": 11.9}, "rev-vdW-DF2 against r²SCAN+rVV10": {"on_each_member's_sign": {"agree": 2, "disagree": 0}, "on_each_pair's_order": {"agree": 1, "disagree": 0}, "mean_difference": -0.005, "mean_absolute_difference_as_percent_of_the_mean_size": 6.7, "mean_absolute_difference_in_changes_between_members_as_percent_of_their_mean_size": 21.4}, "RPBE against r²SCAN+rVV10": {"on_each_member's_sign": {"agree": 2, "disagree": 0}, "on_each_pair's_order": {"agree": 1, "disagree": 0}, "mean_difference": -0.03, "mean_absolute_difference_as_percent_of_the_mean_size": 4.5, "mean_absolute_difference_in_changes_between_members_as_percent_of_their_mean_size": 9.5}}}]}